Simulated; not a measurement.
{"step": "CNH* → NH* + C*", "face": "Ni₂Al₃(10-11)", "about": "Part of a network of reactions for the thermal atomic layer deposition of Ni2Al3 on itself. The slab was cut from the crystal at rev-vdW-DF2's lattice (a = 4.023, c = 4.895 Å), and is 8.5 Å thick, with its lowest 56% of atoms held and Al outermost. In rev-vdW-DF2 it had the lowest surface energy of 27 endings of 9 low-index faces that aren't polar, each in its smallest cell, at chemical potentials midway between those of the film's equilibria with its two neighbouring solids. In rev-vdW-DF2's tests of this slab with Cl, CO and an adatom, a finer k-mesh than the energies' moved an energy of adsorption by up to 0.01 eV (0.9%), a wider cell (where the site was the same) by 0.01 eV (0.9%), and more held layers by 0.04 eV (2.9%), where the percentages are of those energies' mean size.", "method": "Plane-wave PAW DFT in our DFT code. rev-vdW-DF2 made the structures and vibrations, from starts that learned potentials proposed, and r²SCAN+rVV10, optB88-vdW and RPBE are single points on those structures. optB88-vdW is close kin to rev-vdW-DF2, so their agreement shows little, and RPBE has no dispersion, so it binds large fragments too weakly. A star marks what is adsorbed. Each fragment is alone in its cell on a clean face, where a film that grows is crowded and rough. Energies are electronic, with no zero-point energy unless they say so. The slab is Al60Ni30, with its lowest 50 atoms held, in a cell of 1.21 nm² by 25 Å, with a dipole correction. Its k-mesh is 2×2 shifted for structures and 3×3 for energies, which are extrapolated from a Gaussian smearing of 0.2 eV. Each energy had a search for lower electronic states. rev-vdW-DF2's also tested for a magnet, and the other methods have spin only where it found one. Wavenumbers are with the slab held still, so by the reduced mass the stretch of a bond to one of its atoms is too low, by up to about half where that atom is much the lighter. Reactants and products are each at their lowest found, and apart, from runs that aren't among those timed here. Atoms count as bonded within 1.22 times the sum of their covalent radii plus 0.1 Å, and hollows of different stacking aren't told apart.", "search": "The learned potential PET-MAD began 18 scans and 40 guesses with the bonds half made, and refined the lowest, which it also tried at 24 other places. Another learned potential climbed from 32 copies of the lowest tops. DFT tried 3 of the lowest paths, and a lower one may exist. Moves between sites and conformers are taken to be faster than the step. One calculator jumped between all these structures, which is the likely cause of any warning on its trajectory's energy.", "known_errors": ["Against 15 barriers of small molecules on Ru, Rh, Ir and NiAl, derived from measurements (three are those of functionals that match molecular beams, one of them RPBE), the mean absolute error was 0.41 eV (46% of the mean size) in rev-vdW-DF2, 0.50 (55%) in r²SCAN+rVV10, 0.35 (39%) in optB88-vdW and 0.16 (18%) in RPBE. On average rev-vdW-DF2 put the 7 from the gas 0.56 eV (77%) too low, the 5 splittings on the surface 0.29 eV (31%) too low and the 3 recombinations 0.28 eV (22%) too high. In rev-vdW-DF2, 29 differences between them of over 0.2 eV (0.87 on average) were 58% off, and 86% had the right sign. So rev-vdW-DF2 missed our pass mark (0.2 eV and 25%, with differences under 50% off and 85% right in sign). RPBE met it. Trends between faces are barely tested. No measured case had a halogen, a precursor or a large ligand, or was on Mo or a silicide.", "A random 162 steps were searched again on PET-MAD alone, about three times as hard and from another seed. In rev-vdW-DF2 its top was over 0.1 eV lower (about 14% of a typical barrier) in 24, and that much higher in 11. Only 10 of the lower ones were converged saddles that lead to the products, and those were at most 0.5 eV lower.", "As a test of the program alone, VASP made r²SCAN+rVV10 single points on the same structures for 1099 steps of smaller fragments without spin. Its barriers differed from our DFT code's by a mean 0.004 eV (0.6% of their mean size), and by at most 0.03."], "outcome": "The top is a saddle that was converged on DFT's forces, with a negative curvature along its mode. DFT relaxations from its two sides gave the structures before and after it. Those could stop at 0.05 eV/Å, so either may be a shelf and no true minimum.", "top_above_the_reactants_eV": {"rev-vdW-DF2": 1.01, "r²SCAN+rVV10": 1.13, "optB88-vdW": 0.94, "RPBE": 1.03, "range": "0.19 eV, 18% of their mean size (0.19 eV without RPBE)"}, "reaction_energy_eV": {"rev-vdW-DF2": -1.6, "r²SCAN+rVV10": -1.78, "optB88-vdW": -1.68, "RPBE": -1.55, "range": "0.23 eV, 14% of their mean size (0.18 eV without RPBE)", "signs": "agree"}, "rates": {"about": "By transition-state theory, at kT/h over the highest in free energy of the top and the two sides, with no tunnelling, diffusion or count of equivalent paths. Where two fragments meet, a constant is per site, and is to be multiplied by both coverages. The adsorbate's atoms vibrate harmonically on a rigid slab, with imaginary modes and those under 50 cm⁻¹ raised to that, which understates the entropy of what is loosely bound.", "°C": [200, 300, 400], "forward": {"rev-vdW-DF2_zero_point_change_to_the_top_eV": -0.06, "rev-vdW-DF2_prefactor_over_the_top_at_300_°C_per_s": "8.8e+12", "log10_rate_constant_per_s": {"rev-vdW-DF2": [2.8, 4.6, 5.9], "r²SCAN+rVV10": [1.5, 3.5, 5.0], "optB88-vdW": [3.6, 5.3, 6.4], "RPBE": [2.6, 4.5, 5.8], "range": [2.1, 1.8, 1.4], "range_without_RPBE": [2.1, 1.8, 1.4]}}, "backward": {"rev-vdW-DF2_zero_point_change_to_the_top_eV": -0.04, "rev-vdW-DF2_prefactor_over_the_top_at_300_°C_per_s": "1.1e+13", "log10_rate_constant_per_s": {"rev-vdW-DF2": [-14.3, -9.5, -6.1], "r²SCAN+rVV10": [-17.6, -12.2, -8.4], "optB88-vdW": [-14.4, -9.6, -6.2], "RPBE": [-14.0, -9.2, -5.9], "range": [3.6, 3.0, 2.5], "range_without_RPBE": [3.3, 2.7, 2.3]}}}, "in_rev-vdW-DF2": {"apart": {"CNH*": "C to 4 Al; N to 2 Al", "C*": "C to 4 Al", "NH*": "N to 3 Al"}, "along_the_path": {"before": {"eV_against_the_top_on_the_structures_mesh": -1.05, "parting_C1–N2_Å": 1.48, "bonded": "C to 4 Al; N to 2 Al"}, "top": {"eV_against_the_top_on_the_structures_mesh": 0.0, "parting_C1–N2_Å": 2.26, "bonded": "C to 4 Al; N to 2 Al"}, "after": {"eV_against_the_top_on_the_structures_mesh": -2.0, "parting_C1–N2_Å": 3.44, "bonded": "C to 4 Al; N to 3 Al"}}, "at_the_top": {"bonds_to_the_slab_Å": {"C1–Al(s)": [1.92, 1.95, 2.05, 2.07], "N2–Al(s)": [1.93, 1.94]}, "own_bonds_Å": {"N2–H3": 1.03}, "bader_charge_e": -3.58, "bader_charges_e": {"C1": -2.39, "N2": -1.54, "H3": 0.35}, "work_function_eV": {"clean": 3.87, "with_it": 3.9}, "largest_move_of_a_slab_atom_Å": 0.24, "wavenumbers_cm-1": "271i 280 340 469 498 601 671 766 3361", "structure_Å": "C1 0.00 0.00 0.59; N2 -2.01 -0.48 1.51; H3 -1.76 -0.42 2.50; Al(s) -1.82 0.89 0.15; Al(s) 1.50 -1.09 0.01; Al(s) 0.78 1.67 0.04; Al(s) -1.21 -1.59 0.15"}}, "run_times": ["a search for a fragment's poses with the learned potential PET-MAD (93 atoms): 156 s on 16 vCPUs (AMD EPYC).", "a search for a step's saddles with the learned potential PET-MAD (93 atoms): 997 s on 16 vCPUs (Intel Xeon).", "rev-vdW-DF2 search for a saddle and its ends in our DFT code, with the learned potential PET-MAD choosing the steps, 2 runs (93 atoms): 616 to 1,661 s each on 16 vCPUs (Intel Xeon).", "rev-vdW-DF2 relaxation of a slab in our DFT code (90 atoms): 31 s on 16 vCPUs (AMD EPYC).", "rev-vdW-DF2 single point on a slab in our DFT code, with a search for lower electronic states, 3 runs (90 to 93 atoms): 43 to 650 s each on 16 vCPUs (AMD EPYC, Intel Xeon).", "r²SCAN+rVV10 single point on a slab in our DFT code, with a search for lower electronic states, 2 runs (90 to 93 atoms): 135 to 175 s each on 16 vCPUs (AMD EPYC, Intel Xeon).", "optB88-vdW single point on a slab in our DFT code, with a search for lower electronic states, 2 runs (90 to 93 atoms): 32 to 148 s each on 16 vCPUs (AMD EPYC, Intel Xeon).", "RPBE single point on a slab in our DFT code, with a search for lower electronic states, 2 runs (90 to 93 atoms): 42 to 84 s each on 16 vCPUs (AMD EPYC, Intel Xeon).", "searches for saddles and their ends with a learned potential, and not DFT (93 atoms): 16 s on one shared H100.", "rev-vdW-DF2 force constants of an adsorbate by finite differences in our DFT code (93 atoms): 231 s on 16 vCPUs (AMD EPYC)."]}